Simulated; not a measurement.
{"formula": "CdZnTe2", "space_group": "P3m1", "property": "Pockels effect", "method": {"name": "r²SCAN perturbation theory for χ⁽²⁾, the Raman tensors and the Born charges, and r²SCAN+rVV10 finite displacements for the vibrations at Γ, in a clamped cell at 0 K and at low optical frequency", "program": "The DFT code, with our own scripts for combining those by Veithen, Gonze and Ghosez's formula", "known_error": "In our tests on three crystals whose gaps in r²SCAN are under 1.5 eV, CdSe's r was 0.9 times the measured one, GaAs's 1.4 times, and CuCl's had the wrong sign."}, "notes": ["r is in Voigt's notation, with x along a and z along c. Symmetry gives the entries that aren't listed, and all change sign in the inverted crystal.", "Each largest value is over all polarisations of the light and directions of the field. The field's sense, which isn't given, is the one that makes r positive, and its parts' signs follow that.", "A field E changes the refractive index n by −n³rE/2.", "The values leave out spin–orbit coupling.", "The remaining notes are on the crystal's structure and ground state.", "The gap in r²SCAN+rVV10 is typically 20 to 30% too narrow, by our tests.", "With spin–orbit coupling a gap in r²SCAN+rVV10 is usually too narrow, so it needn't be nearer the real one than the gap without."], "values": {"largest_r_pm_per_V": 5.74, "largest_n3r_pm_per_V": 123, "largest_n3r_over_the_permittivity_along_the_field_pm_per_V": 11.7, "of_the_largest_r": {"light_polarised": "along c", "field": "along c", "electrons_part_pm_per_V": 5.28, "ions_part_pm_per_V": 0.46, "clamped_permittivity_along_the_field": 10.5, "vibrations_that_give_most": [{"frequency_cm-1": 126, "part_pm_per_V": 0.26, "kinetic_energy": "56% on Te, 28% on Cd and 16% on Zn"}, {"frequency_cm-1": 176, "part_pm_per_V": 0.22, "kinetic_energy": "69% on Zn and 31% on Te"}]}, "r_pm_per_V": {"r33": -5.74, "r51": 1.97, "r13": 1.96, "r22": 0.1}, "electrons_parts_pm_per_V": {"r33": -5.28, "r51": 1.58, "r13": 1.63, "r22": 0.26}, "ions_parts_pm_per_V": {"r33": -0.46, "r51": 0.4, "r13": 0.33, "r22": -0.16}, "refractive_indices_for_light_polarised": {"across c": 2.728, "along c": 2.774}}, "structure": {"cell": {"a": 4.434, "c": 7.355}, "sites": [["Cd", "1a", 0, 0, 0], ["Zn", "1b", "1/3", "2/3", 0.4924], ["Te", "1a", 0, 0, 0.3819], ["Te", "1b", "1/3", "2/3", 0.8508]], "relaxed_in": "r²SCAN+rVV10", "starting_structure": "a calculated one from the Alexandria database"}, "ground_state": {"method": "r²SCAN+rVV10", "program": "dft", "energy_above_hull_meV_per_atom": 25, "magnetic_order": "none"}, "notes_on_the_results": {"notes": ["The electrons' response keeps r²SCAN's own gap, which is about 1.3 eV on its k-mesh, though a mesh can miss the band edges. The cell is clamped, as above its acoustic resonances, so the part that a piezoelectric strain adds is left out.", "The product n³r is largest for about the same light and field as r.", "The ratio of n³r to the clamped permittivity along the field is largest for about the same light and field as r.", "The remaining notes are on the crystal's structure and ground state.", "Another structure of this formula, one from the Materials Project in space group I-42d, lies 22 meV per atom below the crystal."]}, "run_times": {"this_property": ["r²SCAN DFPT Raman tensors and χ⁽²⁾ with their ground state (4 atoms, 75 k-points, 1,764-point k-mesh for the density and further k-points of its own for the field's response): 6.0 min on 16 vCPUs (AMD EPYC).", "r²SCAN+rVV10 finite-difference Γ-point phonons with their ground state (4 atoms, 240 k-points): 27 s on 16 vCPUs (AMD EPYC).", "r²SCAN DFPT permittivity and Born charges with their ground state (4 atoms, 240 k-points, 756-point k-mesh for the density and further k-points of its own for the field's response): 84 s on 4 vCPUs (AMD EPYC).", "Together these used 1.8 vCPU-hours."]}}